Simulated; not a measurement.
{"formula": "LiTlSn2I6", "space_group": "R3", "property": "electric field gradients and quadrupole couplings", "method": {"name": "r²SCAN+rVV10", "program": "dft", "known_error": "In our tests on 74 crystals, 83 quadrupole couplings of various elements lay typically 10% from the measured ones, and within 25% four times in five, though small ones can be far off."}, "notes": ["The gradients are for atoms at rest. Vzz is the tensor's principal value of largest size. A coupling is the size of eQVzz/h, for the isotope's tabulated quadrupole moment Q (Stone, IAEA, INDC(NDS)-0833, 2021). A site's number counts its element's sites in the structure's order.", "Spin–orbit coupling is left out, which can move the gradients at and beside Tl, Sn and I. In our tests it moved some heavy elements' by next to nothing, and Bi's in Bi₂Se₃ by over half.", "We haven't compared a gradient at Tl with measurement, so the known error doesn't cover it.", "The remaining notes are on the crystal's structure and ground state.", "Without spin–orbit coupling, the gap in r²SCAN+rVV10 of a halide of Tl or Pb is typically about 10% too narrow.", "With spin–orbit coupling a gap in r²SCAN+rVV10 is usually too narrow, so it needn't be nearer the real one than the gap without."], "values": {"sites": {"Li": {"Vzz_1e21_V_per_m2": 0.0}, "Tl": {"Vzz_1e21_V_per_m2": 1.42, "asymmetry": 0.0}, "Sn1": {"Vzz_1e21_V_per_m2": -0.182, "asymmetry": 0.0}, "Sn2": {"Vzz_1e21_V_per_m2": -0.166, "asymmetry": 0.0}, "I1": {"Vzz_1e21_V_per_m2": 27.3, "asymmetry": 0.7, "Vzz_axis": "towards a neighbouring Sn", "isotope": "127I", "quadrupole_coupling_size_MHz": 454, "highest_NQR_line_MHz": 126}, "I2": {"Vzz_1e21_V_per_m2": 31.4, "asymmetry": 0.35, "Vzz_axis": "towards a neighbouring Sn", "isotope": "127I", "quadrupole_coupling_size_MHz": 522, "highest_NQR_line_MHz": 153}}}, "structure": {"cell": {"a": 7.868, "c": 22.155}, "sites": [["Li", "3a", 0, 0, 0], ["Tl", "3a", 0, 0, 0.4889], ["Sn", "3a", 0, 0, 0.1839], ["Sn", "3a", 0, 0, 0.6725], ["I", "9b", 0.0081, 0.3506, 0.5896], ["I", "9b", 0.0483, 0.7016, 0.7477]], "relaxed_in": "r²SCAN+rVV10", "starting_structure": "a calculated one from the Alexandria database"}, "ground_state": {"method": "r²SCAN+rVV10", "program": "dft", "energy_above_hull_meV_per_atom": 48, "magnetic_order": "none"}, "notes_on_the_results": {"notes": ["By Löwdin's projections, I1's p orbital along the axis of Vzz holds 1.63 electrons, and the two across it 1.84 each on average; I2's p orbital along the axis of Vzz holds 1.60 electrons, and the two across it 1.86 each on average. These counts move charge from anions to cations, so they compare only between sites with like neighbours, and to about 0.03 electron. In our tests such counts followed large changes of a gradient, but not always those of about 10%.", "At Li, Vzz is under 0.005 in size, and is counted as zero."]}, "run_times": {"this_property": ["r²SCAN+rVV10 single point with electric field gradients (10 atoms, 100 k-points): 46 s on 4 vCPUs (Intel Xeon).", "r²SCAN+rVV10 single point (10 atoms, 100 k-points): 55 s on 4 vCPUs (Intel Xeon).", "Together these used 6.7 vCPU-minutes."]}}